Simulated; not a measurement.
{"formula": "SbPO4", "space_group": "P2_1/m", "property": "point defect", "of": {"defect": "interstitial H"}, "method": {"name": "HSE06 supercell at one k-point, with the atoms held where r²SCAN+rVV10 left them after a search in PBEsol, and corrected for its size", "program": "VASP 6.6.1, with our DFT code for the band gap and the permittivities, and pydefect 0.10.1 for the correction", "known_error": "Hydrogen's levels were 0.09 eV from measured ones on average in eight semiconductors, though in wide gaps it came out deep where a shallow state is also seen."}, "notes": ["Charges from +1 to −1 were calculated, in a supercell of 48 atoms whose images lie 9.5 Å apart. There, at one mean-value k-point, away from Γ, VASP relaxed twelve defect structures with PBEsol, and then, with r²SCAN+rVV10, the best at each charge that the defect held. A relaxation stops, often at its first step in the second functional, once it is predicted to gain under 4 meV more in the first or 8 meV in the second, and that gain is counted. One that runs out of steps may have up to 50 meV left. The size correction (after Kumagai and Oba) uses a static permittivity of 6 to 33 by axis.", "Only its likeliest places were calculated, so a lower one may have been missed. Only the nearest neighbours are listed, so longer bonds may be left out.", "The remaining notes are on the crystal's structure and ground state.", "The gap in r²SCAN+rVV10 is typically 20 to 30% too narrow, by our tests."], "caution": "Some of these results are doubtful; see the notes after them.", "structure": {"cell": {"a": 4.728, "b": 6.761, "c": 5.069, "beta": 94.91}, "sites": [["Sb", "2e", 0.2044, 0.25, 0.1733], ["P", "2e", 0.7227, 0.25, 0.6083], ["O", "2e", 0.3948, 0.25, 0.5523], ["O", "2e", 0.8277, 0.25, 0.3251], ["O", "4f", 0.1758, 0.5698, 0.2301]], "relaxed_in": "r²SCAN+rVV10", "starting_structure": "a calculated one from the Materials Project"}, "values": {"host_band_gap_eV": 5.46, "stable_charges": [1, -1], "transition_levels": [{"charges": "+1/-1", "above_valence_band_eV": 3.46, "below_conduction_band_eV": 2.0}]}, "ground_state": {"method": "r²SCAN+rVV10", "program": "our DFT code", "energy_above_hull_meV_per_atom": 0, "magnetic_order": "none"}, "notes_on_the_results": {"notes": ["VASP then ran HSE06 on three of the defect's structures and on the perfect cell, with the atoms held. Those are the states that were stable in r²SCAN or might become so, and the hybrid hasn't tested any other charge. The valence-band top is the perfect cell's highest level, moved by r²SCAN's step from its k-point to the true top, and the gap of 5.5 eV is HSE06's by our DFT code. These values leave out spin–orbit coupling, which narrows the ground state's gap by 0.03 eV.", "As the Fermi level rises through the gap, the defect's charge goes from +1 to −1. (+1/−1) lies 3.46 eV above the valence-band top and 2.00 eV below the conduction-band bottom. It takes more than one electron at once (negative U), and there the charge 0 lies 0.91 eV higher.", "Counting from the valence-band top, the study from r²SCAN+rVV10's energies, in the same gap, has (+1/−1) at 3.31 eV.", "At a charge of +1, it has 1 O at 1.00 Å. At a charge of −1, it has 1 Sb at 1.82 Å.", "HSE06 often makes so wide a gap too narrow, by a few tenths of an eV or, in the widest, by over 2 eV, so levels may lie further from one edge or both than is given, and one just inside the true gap may be missed."]}, "run_times": {"this_property": ["Our DFT code, r²SCAN single point, 2 runs (12 atoms): 7 s (60 k-points) and 16 s (240 k-points) on 4 vCPUs (AMD EPYC).", "Our DFT code, r²SCAN single point with band energies (12 atoms, 60 k-points, bands at 128 k-points): 8 s on 16 vCPUs (AMD EPYC).", "Our DFT code, r²SCAN single point with band energies, 2 runs (12 atoms): 8 s (108 k-points, bands at 4 k-points) and 10 s (60 k-points, bands at 29 k-points) on 4 vCPUs (AMD EPYC).", "Our DFT code, HSE06 single point with band energies (12 atoms, 45 k-points, bands at 6 k-points): 54 s on 16 vCPUs (AMD EPYC).", "Our DFT code, r²SCAN DFPT Γ-point phonons, permittivity and Born charges with their ground state (12 atoms, 60 k-points, further k-points of its own for the field's response): 22 s on 16 vCPUs (AMD EPYC).", "pydefect, finite-size charge corrections, 14 runs: 2 to 3 s each on 4 vCPUs, summing to 29 s.", "Its runs, timed or not, include those on the perfect crystal, and the semilocal search for the defect's structures."]}}